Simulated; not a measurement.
{"formula": "Ti6NbIn", "space_group": "Pm-3", "property": "electric field gradients and quadrupole couplings", "method": {"name": "r²SCAN", "program": "dft", "known_error": "In our tests on 74 crystals, none a known magnet or with a U, 83 quadrupole couplings lay typically 10% from the measured ones, but small ones can be far off, and in four salts with nearly degenerate d orbitals Fe's Mössbauer splittings were mostly 1.6 to 3 times too large."}, "notes": ["The gradients are for atoms at rest. Vzz is the tensor's principal value of largest size. A coupling is the size of eQVzz/h, for the isotope's tabulated quadrupole moment Q (Stone, IAEA, INDC(NDS)-0833, 2021).", "Spin–orbit coupling is left out, which can move the gradients at and beside In. In our tests it moved some heavy elements' by next to nothing, and Bi's in Bi₂Se₃ by over half.", "The gradients are those of the magnetic state, whose order, uneven filling of the orbitals or slight distortion can give a site a gradient or an asymmetry that the structure's symmetry forbids. Where it makes a site's atoms differ, the largest is given. An NQR line leaves out the hyperfine field of that order, which would split it.", "The remaining notes are on the crystal's structure and ground state.", "r²SCAN can give a metal moments that are too large, or that the real one lacks, and can choose the wrong order."], "caution": "Some of these results are doubtful; see the notes after them.", "structure": {"cell": {"a": 5.233}, "sites": [["Ti", "6f", 0.2486, 0, 0.5], ["Nb", "1a", 0, 0, 0], ["In", "1b", 0.5, 0.5, 0.5]], "relaxed_in": "r²SCAN", "starting_structure": "a calculated one from the Alexandria database"}, "values": {"sites": {"Ti": {"Vzz_1e21_V_per_m2": -2.7, "asymmetry": 0.96, "Vzz_axis": "along ⟨100⟩", "isotope": "49Ti", "quadrupole_coupling_size_MHz": 16.1, "highest_NQR_line_MHz": 3.11}, "Nb": {"Vzz_1e21_V_per_m2": -0.86, "asymmetry": 0.0, "isotope": "93Nb", "quadrupole_coupling_size_MHz": 6.68, "highest_NQR_line_MHz": 1.11}, "In": {"Vzz_1e21_V_per_m2": -0.62, "asymmetry": 0.0, "isotope": "115In", "quadrupole_coupling_size_MHz": 11.5, "highest_NQR_line_MHz": 1.92}}}, "ground_state": {"method": "r²SCAN", "program": "dft", "energy_above_hull_meV_per_atom": 62, "magnetic_order": "antiferromagnetic"}, "notes_on_the_results": {"notes": ["At Nb and In, a coarser mesh of k-points may change the gradient by up to a quarter, or by 0.04 × 10²¹ V/m² where it is small.", "Where the asymmetry is near 1, Vzz's sign and axis say little.", "The remaining notes are on the crystal's structure and ground state.", "In its magnetic order, a distortion strains the crystal by up to 0.4% and shifts atoms by up to 0.02 Å, which is averaged out in the structure that is given."]}, "run_times": {"this_property": ["r²SCAN single point with electric field gradients, 2 runs (16 atoms, spin-polarised): 23 s (7×7×7 k-mesh) and 48 s (9×9×9 k-mesh) on 16 vCPUs (AMD EPYC)."]}}